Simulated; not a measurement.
{"material": "amorphous SiO₂/largely crystalline HfO₂ with an oxide layer of 50% Dy and 50% Po", "family": "dipole layers between amorphous silica and largely crystalline hafnia", "design": {"dopant": "Dy", "codopant": "Po", "share": 50}, "added_cations_1e14_per_cm2": {"Dy": 3.63, "Po": 3.63}, "method": "Learned potentials made this structure. NEP89 quenched the two films, and PET-MAD relaxed them, and then, with every mass set to 25 u, melted the middle of the stack at 5000 K, held it at 3200 K for 4.5 ps, cooled it to 1400 K in 9 ps and then to 100 K, and relaxed it. r²SCAN in our DFT code at 500 eV (PAW, Γ point, dipole correction) then relaxed it for up to 12 steps, towards 0.12 eV/Å. Atoms tagged 0 stayed where the potentials put them, and those tagged 2 moved as one body. The undoped stacks' and crystalline oxides' values were calculated beforehand in our DFT code, with the same PAW files. A threshold shift is the vacuum step of a blank, which is the same stack with a layer of HfO₂, less this stack's. The learned potential is poor for open 4f shells, so it melted Y in place of Dy, and only the DFT relaxation tells the two apart. There Dy is trivalent, with its 4f electrons held in the core, so their levels are left out of the gap.", "check_against_measurements": "This method missed its check: for six elements, differences between mean shifts were 0.32 V off, where 0.25 was allowed and predicting no change gives 0.44. That supports a large change's direction, and not its size. The other quantities are unchecked. Measured with Dy alone, in other stacks: about −0.25 V from a 1 nm cap, of which an unknown share reached the interface (Van Elshocht et al., Journal of Vacuum Science and Technology B 27, 209, 2009). No measured shift was compared for Po.", "limits": "There is no silicon channel, gate metal or fixed charge, and the layer was put at the interface by hand. The potentials have no explicit long-range electrostatics. PET-MAD's energies favour large dipoles more than r²SCAN's do, so it probably exaggerates differences between layers. The slab's free faces can set its gap. The melt's height is fixed by an assumed volume for each oxide, which the added thickness mostly repeats.", "note": "This is one small glass. Its step scatters from glass to glass by 0.6 to 1.2 V, depending on the layer, so only the mean of many is a prediction. A state's shares are as our DFT code divides it among the atoms, and another division would give other shares.", "caution": "Some of these results are doubtful; see the notes after them.", "zero_of_the_shifts": "The blank only adds HfO₂ to HfO₂, which should shift nothing, yet its vacuum step lies 0.26 ± 0.05 V from that of the stack with no layer, for an unknown cause. So the zero of these shifts is unsure by about that much, and those from the blank were mostly more negative than the measured ones.", "threshold_shift_of_all_cells_V": {"mean": -0.681, "standard_error": 0.073, "cells": 126, "mean_from_the_stack_with_no_layer": -0.402}, "r2SCAN": {"vacuum_step_hafnia_less_silica_eV": -0.399, "slab_gap_eV": 2.933, "highest_filled_state_shares": {"Si": 0.0, "O": 0.95, "Hf": 0.05, "Po": 0.0, "Dy": 0.0}, "lowest_empty_state_shares": {"Si": 0.01, "O": 0.49, "Hf": 0.07, "Po": 0.43, "Dy": 0.0}, "threshold_shift_V": -1.396, "largest_force_left_eV_per_angstrom": 0.345, "dopants": {"Dy": {"effective_coordination_number": 5.4, "oxygen_bond_angstrom": 2.259, "share_of_its_oxygens_on_Si": 0.32, "share_of_its_oxygens_on_Hf": 0.74}, "Po": {"effective_coordination_number": 3.82, "oxygen_bond_angstrom": 2.087, "share_of_its_oxygens_on_Si": 0.36, "share_of_its_oxygens_on_Hf": 0.5}}, "Si_O_Si_bridges": 41, "oxygens_on_one_Si": 14, "O_O_bonds": 0}, "structure_from_the_learned_potentials": {"cell_angstrom": [10.5, 10.5, 29.0], "elements": "Si O O Si O O Si O O O O O O O O O O O Si Si O Si O O O O Si Si O O Si O O Si Si O Si O Si Si O O O O Si Si O O O O O O O Si Si O O O Si Si Si O O Si O O O Si O O O Si O O O O Hf O O O O Hf O O O O Hf O O O O O O Hf O Hf O O Hf O O O O Hf Hf Hf Hf Hf O Hf Hf Hf Hf O Hf Hf Hf O Hf O O O O Hf O Hf O O O O O O O O O O Hf O O Hf O Hf O O Po O O O O O Dy O O O Dy Dy O Po Dy Po Po O O O O O", "tags": "0010011010001101100100001001101110110010011110000110110111001001011101011112112111121122221212222122122211212111212211221112211122121222112221121111111111111111111111", "positions_angstrom": [[9.808, 4.388, 5.886], [6.827, 3.411, 7.68], [3.173, 0.35, 15.76], [0.954, 9.727, 6.333], [6.502, 7.398, 5.337], [4.914, 6.868, 9.765], [2.983, 4.489, 9.0], [2.878, 5.903, 8.242], [8.604, 7.366, 9.693], [0.759, 0.532, 5.348], [5.803, 4.938, 5.889], [9.678, 7.114, 7.341], [0.038, 3.321, 12.662], [6.376, 0.242, 11.899], [9.866, 4.404, 7.501], [2.962, 8.388, 8.992], [9.955, 3.033, 10.022], [4.779, 7.23, 7.174], [6.358, 0.833, 6.321], [9.7, 10.048, 10.725], [8.28, 4.0, 5.492], [10.03, 7.358, 5.778], [0.396, 3.266, 5.393], [7.738, 0.859, 7.22], [6.003, 4.585, 10.099], [0.888, 8.255, 5.652], [6.811, 3.658, 6.083], [9.419, 6.362, 10.72], [2.655, 10.143, 11.092], [4.859, 0.7, 7.037], [0.024, 4.146, 8.953], [2.347, 7.629, 11.368], [4.162, 1.685, 11.52], [3.263, 0.778, 7.472], [5.836, 3.403, 8.989], [3.353, 4.867, 10.585], [3.914, 7.117, 8.518], [10.159, 9.804, 7.355], [5.806, 1.645, 11.414], [6.037, 6.415, 6.532], [4.265, 3.652, 8.499], [5.362, 9.0, 14.032], [6.099, 2.037, 9.837], [1.59, 3.751, 8.785], [0.491, 3.559, 14.269], [0.844, 1.93, 6.198], [7.196, 6.24, 7.691], [6.655, 10.052, 5.34], [10.175, 5.834, 5.211], [1.764, 2.184, 11.049], [10.442, 5.537, 9.771], [2.39, 1.992, 6.761], [8.251, 5.46, 11.471], [2.939, 1.15, 10.622], [7.415, 8.677, 5.734], [10.31, 6.731, 12.047], [10.151, 0.87, 11.615], [3.21, 1.066, 9.05], [9.21, 0.554, 7.867], [8.287, 7.394, 8.109], [0.166, 2.362, 11.328], [6.299, 2.237, 5.477], [8.869, 8.301, 5.09], [2.091, 8.793, 10.342], [10.222, 1.77, 7.398], [2.838, 7.112, 14.366], [6.276, 2.791, 12.455], [4.899, 5.584, 10.74], [7.6, 8.695, 7.377], [8.994, 0.251, 9.427], [2.43, 9.941, 7.001], [9.753, 10.018, 15.354], [6.413, 2.525, 19.799], [6.104, 0.031, 20.263], [1.44, 8.34, 19.095], [6.291, 9.0, 23.899], [7.216, 9.297, 13.046], [1.182, 2.982, 18.306], [2.793, 9.002, 23.9], [9.902, 0.298, 20.227], [9.553, 0.654, 16.482], [8.762, 2.558, 16.893], [7.572, 4.392, 17.436], [4.538, 6.597, 21.896], [4.349, 3.024, 18.062], [6.948, 1.776, 16.925], [4.536, 2.599, 23.472], [9.79, 6.561, 23.857], [1.04, 9.322, 22.087], [2.79, 3.748, 23.91], [4.283, 8.451, 19.345], [6.287, 1.306, 23.843], [9.563, 7.294, 18.868], [2.79, 10.437, 22.367], [1.032, 1.351, 21.887], [6.292, 10.437, 22.37], [4.536, 1.346, 21.887], [1.424, 5.714, 17.869], [9.791, 10.441, 22.373], [9.791, 9.004, 23.905], [1.266, 0.252, 18.118], [4.541, 9.32, 22.081], [8.04, 1.35, 21.891], [4.542, 7.853, 23.477], [6.13, 9.177, 18.65], [7.915, 1.225, 19.809], [1.037, 2.599, 23.477], [1.175, 1.535, 19.673], [6.285, 3.748, 23.9], [2.832, 9.505, 18.327], [5.617, 4.258, 17.004], [0.769, 6.51, 19.644], [8.043, 7.853, 23.478], [4.693, 0.367, 18.003], [6.288, 5.188, 22.376], [2.788, 5.188, 22.383], [4.732, 6.509, 19.752], [2.889, 2.791, 20.165], [1.04, 7.855, 23.482], [9.788, 1.309, 23.848], [9.933, 5.144, 20.298], [2.872, 0.247, 20.112], [5.107, 2.946, 15.477], [9.79, 5.191, 22.384], [8.043, 6.599, 21.895], [2.719, 4.142, 18.643], [7.904, 10.1, 18.538], [5.185, 5.743, 15.522], [8.041, 4.073, 22.09], [8.044, 9.322, 22.085], [2.774, 5.574, 20.185], [2.79, 6.56, 23.853], [7.18, 4.499, 14.203], [2.786, 1.306, 23.838], [1.039, 4.075, 22.095], [6.293, 6.558, 23.848], [4.56, 7.696, 15.312], [0.474, 10.365, 14.285], [4.535, 4.07, 22.085], [8.038, 2.602, 23.477], [9.787, 3.75, 23.909], [4.625, 1.711, 19.75], [6.153, 5.241, 20.321], [1.036, 6.602, 21.899], [2.29, 0.661, 14.014], [6.546, 7.301, 18.93], [7.415, 7.339, 13.466], [4.365, 5.519, 18.041], [0.498, 9.183, 10.164], [9.158, 2.396, 18.78], [8.061, 5.686, 19.335], [8.374, 9.941, 14.502], [9.794, 3.286, 15.291], [4.932, 5.905, 12.3], [9.974, 9.406, 18.36], [1.375, 6.96, 16.06], [1.816, 2.597, 14.48], [5.281, 4.14, 13.711], [2.094, 6.069, 12.587], [8.641, 5.798, 13.456], [5.444, 0.631, 16.023], [5.753, 9.008, 16.64], [8.703, 9.228, 11.659], [10.267, 8.633, 16.099], [0.983, 5.11, 14.389], [3.081, 8.2, 16.705]]}, "structure_after_r2SCAN": {"cell_angstrom": [10.5, 10.5, 29.0], "elements": "Si O O Si O O Si O O O O O O O O O O O Si Si O Si O O O O Si Si O O Si O O Si Si O Si O Si Si O O O O Si Si O O O O O O O Si Si O O O Si Si Si O O Si O O O Si O O O Si O O O O Hf O O O O Hf O O O O Hf O O O O O O Hf O Hf O O Hf O O O O Hf Hf Hf Hf Hf O Hf Hf Hf Hf O Hf Hf Hf O Hf O O O O Hf O Hf O O O O O O O O O O Hf O O Hf O Hf O O Po O O O O O Dy O O O Dy Dy O Po Dy Po Po O O O O O", "tags": "0010011010001101100100001001101110110010011110000110110111001001011101011112112111121122221212222122122211212111212211221112211122121222112221121111111111111111111111", "positions_angstrom": [[9.808, 4.388, 5.886], [6.827, 3.411, 7.68], [3.338, 0.016, 15.566], [0.954, 9.727, 6.333], [6.502, 7.398, 5.337], [4.928, 6.774, 9.735], [2.974, 4.477, 8.967], [2.878, 5.903, 8.242], [8.629, 7.293, 9.682], [0.759, 0.532, 5.348], [5.803, 4.938, 5.889], [9.678, 7.114, 7.341], [0.154, 3.29, 12.567], [6.332, -0.197, 11.422], [9.866, 4.404, 7.501], [3.04, 8.419, 8.982], [10.022, 2.982, 9.978], [4.779, 7.23, 7.174], [6.358, 0.833, 6.321], [9.802, 10.026, 10.664], [8.28, 4.0, 5.492], [10.03, 7.358, 5.778], [0.396, 3.266, 5.393], [7.738, 0.859, 7.22], [5.938, 4.45, 10.225], [0.888, 8.255, 5.652], [6.811, 3.658, 6.083], [9.48, 6.316, 10.705], [2.752, 10.107, 11.11], [4.859, 0.7, 7.037], [0.055, 4.116, 8.927], [2.372, 7.57, 11.31], [4.326, 1.612, 11.464], [3.263, 0.778, 7.472], [5.83, 3.358, 8.991], [3.298, 4.822, 10.56], [3.914, 7.117, 8.518], [10.159, 9.804, 7.355], [5.96, 1.336, 11.214], [6.037, 6.415, 6.532], [4.265, 3.652, 8.499], [5.397, 9.008, 13.833], [6.13, 1.923, 9.68], [1.608, 3.716, 8.71], [0.627, 3.369, 14.176], [0.844, 1.93, 6.198], [7.196, 6.24, 7.691], [6.655, 10.052, 5.34], [10.175, 5.834, 5.211], [1.87, 2.143, 11.026], [10.521, 5.498, 9.766], [2.39, 1.992, 6.761], [8.366, 5.38, 11.481], [3.046, 1.112, 10.619], [7.415, 8.677, 5.734], [10.366, 6.722, 12.022], [10.246, 0.825, 11.566], [3.244, 1.035, 9.043], [9.21, 0.554, 7.867], [8.287, 7.394, 8.109], [0.259, 2.314, 11.268], [6.299, 2.237, 5.477], [8.869, 8.301, 5.09], [2.164, 8.776, 10.336], [10.222, 1.77, 7.398], [3.001, 6.763, 14.147], [6.694, 2.213, 12.336], [4.84, 5.543, 10.771], [7.6, 8.695, 7.377], [9.015, 0.24, 9.422], [2.43, 9.941, 7.001], [9.922, 9.614, 15.053], [6.599, 1.773, 19.388], [6.343, -0.729, 19.896], [1.665, 7.456, 18.201], [6.524, 8.23, 23.513], [7.262, 9.105, 12.79], [1.372, 2.224, 17.895], [3.026, 8.233, 23.515], [10.11, -0.456, 19.828], [9.745, 0.184, 16.238], [8.967, 2.056, 16.667], [7.788, 3.834, 17.145], [4.771, 5.827, 21.51], [4.557, 2.228, 17.582], [7.087, 1.398, 16.451], [4.769, 1.829, 23.087], [10.022, 5.791, 23.472], [1.273, 8.552, 21.702], [3.023, 2.978, 23.524], [4.482, 7.697, 19.004], [6.52, 0.536, 23.458], [9.79, 6.646, 18.632], [3.023, 9.667, 21.981], [1.265, 0.581, 21.502], [6.525, 9.668, 21.985], [4.769, 0.577, 21.501], [1.632, 4.926, 17.502], [10.024, 9.671, 21.988], [10.024, 8.235, 23.519], [1.471, -0.486, 17.789], [4.774, 8.55, 21.696], [8.273, 0.58, 21.505], [4.774, 7.083, 23.091], [6.348, 8.456, 18.284], [8.129, 0.498, 19.455], [1.27, 1.829, 23.092], [1.348, 0.826, 19.307], [6.518, 2.978, 23.514], [3.085, 8.843, 18.006], [5.862, 3.514, 16.645], [1.009, 5.757, 19.279], [8.276, 7.084, 23.092], [4.9, -0.409, 17.718], [6.521, 4.418, 21.991], [3.022, 4.419, 21.997], [4.946, 5.751, 19.368], [3.103, 2.046, 19.742], [1.274, 7.085, 23.097], [10.021, 0.539, 23.462], [10.214, 4.398, 19.887], [3.063, -0.517, 19.773], [5.28, 2.568, 14.9], [10.023, 4.421, 21.998], [8.276, 5.829, 21.51], [2.925, 3.373, 18.206], [8.085, 9.446, 18.1], [5.5, 5.259, 15.146], [8.274, 3.303, 21.704], [8.277, 8.552, 21.699], [3.002, 4.817, 19.783], [3.023, 5.79, 23.468], [7.652, 4.161, 13.938], [3.019, 0.536, 23.452], [1.272, 3.305, 21.71], [6.526, 5.788, 23.462], [4.853, 7.202, 14.816], [0.663, 10.08, 14.045], [4.768, 3.3, 21.699], [8.271, 1.832, 23.092], [10.02, 2.98, 23.524], [4.835, 0.964, 19.401], [6.366, 4.49, 19.934], [1.269, 5.832, 21.514], [2.431, 0.479, 13.89], [6.76, 6.591, 18.568], [7.247, 7.141, 13.309], [4.583, 4.752, 17.644], [0.604, 9.214, 10.071], [9.33, 1.794, 18.561], [8.287, 5.023, 19.046], [8.498, 9.606, 14.242], [9.967, 2.954, 15.165], [4.782, 5.885, 12.313], [10.154, 8.71, 17.97], [1.69, 6.545, 15.989], [1.95, 2.392, 14.329], [5.749, 3.807, 13.385], [2.115, 5.897, 12.436], [8.748, 5.823, 13.453], [5.609, -0.044, 15.738], [6.151, 8.439, 16.213], [8.844, 9.122, 11.55], [10.409, 8.162, 15.685], [1.039, 4.934, 14.317], [3.596, 7.71, 16.329]]}, "notes_on_the_results": {"known_limit": "Where our DFT code holds a lanthanide's 4f shell in the core, it uses pslibrary's PAW files with an added f projector. That projector was set by agreement with VASP, so a repeat in VASP isn't wholly independent. "}, "run_times": ["melt and quench of 2 cells with the learned potential PET-MAD, 64 runs (166 atoms): 2,064 to 7,037 s each on 4 vCPUs (AMD EPYC, Intel Xeon).", "r²SCAN relaxation in our DFT code, 128 runs (166 atoms): 518 to 2,985 s each on 16 vCPUs (AMD EPYC, Intel Xeon).", "HSE06 single point in our DFT code, 4 runs (166 atoms): 875 to 1,582 s each on 16 vCPUs (AMD EPYC, Intel Xeon)."]}